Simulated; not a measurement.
{"material": "Cr₃Si on 3C-SiC(110)", "family": "contacts to silicon carbide", "design": {"semiconductor": "3C-SiC", "face": "(110)", "contact": "Cr3Si"}, "name": "Cr₃Si on 3C-SiC(110)", "semiconductor": "3C-SiC", "semiconductor_face": "(110)", "contact": "Cr3Si", "contact_structure": "A15", "contact_space_group": "Pm-3n", "spin": "none, so any magnetic order is left out", "terminating_element": null, "segregated_element": null, "method": "Periodic cells of alternating semiconductor and contact, each with two interfaces and its own orientation of the contact, which takes the strain. The learned potential PET-MAD chose each cell's endings and arrangement. Our DFT code then relaxed all but the semiconductor's middle in r²SCAN (PAW, 480 eV). A barrier joins r²SCAN's Fermi level to the bulk's HSE06 band edges through the electrostatic potential in that middle, with spin–orbit coupling in the valence edge. It and the interface energy are means of the cell's two interfaces. The interface energy is against the bulk semiconductor and the strained contact, whose strain energy is the learned potential's, at the chemical potentials given, which are in the middle of any range that is left free, and against the pure element for any added atoms. That with no reservoir has each cell at the potentials that favour it least, of those that the two crystals allow. A relaxation has settled once its forces are under 0.12 eV/Å and the next step promises under 0.03 eV, or once they are under 0.35 eV/Å and two steps have gained under 0.03 eV.", "check_against_measurements": {"summary": "This method failed its comparison with measurements on such contacts. Against 8 published barriers of cleanly laid or reacted contacts on bare 6H-SiC, it was 0.39 eV off (root mean square), and 0.18 eV too high on average. Seven more, on oxygen-covered 3C-SiC, were 0.71 eV too low. Over all 15, the difference between two contacts was 0.51 eV off, which is worse than the 0.41 eV of predicting none, and had the right sign in only 12 of 23 pairs that differ by 0.2 eV or more. Most compounds, and interface energies, are unchecked. The calculated gaps are 0.11 to 0.14 eV under the measured ones in Hara's thesis (Kyoto University). So these values are this method's, and aren't known to be a real contact's.", "properties": {}}, "notes": ["with one cell, the barrier is that of the arrangement found, and another search could give a different one", "every interface is clean and at 0 K; the search lets the outer 3 to 4 Å of each crystal mix, which for a reactive metal can take up most or all of the contact, as that may be only 11 Å thick", "the search is short and can miss the lowest arrangement, and the barriers have no image lowering or band bending", "the k-mesh is shifted to leave out the zone's centre, so states at a band's very edge aren't sampled; a negative barrier means that the Fermi level lies in the band, and its size is rough", "VASP supplied the band edges' small steps from the k-mesh to the true extrema, and the spin–orbit shift"], "electron_barrier_eV": 0.86, "hole_barrier_eV": 1.36, "hse06_band_gap_eV": 2.22, "interface_energy_J_per_m2": 2.99, "interface_energy_with_no_reservoir_J_per_m2": 3.2, "values_are": "means over the cells", "cells_without_a_result": 0, "barrier_standard_error_eV": 0.27, "barrier_standard_error_is": "from the 0.27 eV by which such a contact's cells usually scatter", "chemical_potentials_against_the_elements_eV": {"Si": -0.36, "C": -0.36, "Cr": -0.35}, "cells": [{"contact_face": "(110)", "contact_strains_percent": [-2.8, -2.8], "area_angstrom2": 53.6, "formula": "C48Cr48Si68", "electron_barrier_eV": 0.86, "hole_barrier_eV": 1.36, "interface_energy_J_per_m2": 2.99, "k_mesh": [4, 4, 1], "largest_force_eV_per_angstrom": 0.085, "relaxation_settled": true, "thickest_mixed_layer_angstrom": 0.0, "contact_atoms": 68, "contact_atoms_over_3.6_angstrom_from_the_semiconductors": 48, "structure_from_the_learned_potential": {"lattice_angstrom": [[6.157, 4.354, 0.0], [-6.157, 4.354, 0.0], [1.535, -0.009, 33.19]], "species": ["Si", "Si", "Si", "Si", "Cr", "Cr", "Cr", "Cr", "Cr", "Cr", "Cr", "Cr", "Cr", "Cr", "Cr", "Cr", "Si", "Si", "Si", "Si", "Si", "Si", "C", "C", "C", "C", "Si", "Si", "Si", "Si", "C", "C", "Si", "Si", "C", "C", "Si", "C", "Si", "C", "Si", "C", "Si", "C", "Si", "C", "Si", "C", "Si", "C", "Si", "C", "Si", "C", "Si", "C", "Si", "C", "Si", "C", "Si", "C", "Si", "C", "Si", "C", "Si", "C", "Si", "C", "Si", "C", "Si", "C", "Si", "C", "Si", "C", "Si", "C", "Si", "C", "Si", "C", "Si", "C", "Si", "C", "Si", "C", "Si", "C", "Si", "C", "Si", "C", "Si", "C", "Si", "C", "C", "C", "Si", "Si", "C", "C", "Si", "Si", "Si", "Si", "C", "C", "C", "C", "Si", "Si", "Si", "Si", "Si", "Si", "Cr", "Cr", "Cr", "Cr", "Cr", "Cr", "Cr", "Cr", "Cr", "Cr", "Cr", "Cr", "Si", "Si", "Si", "Si", "Cr", "Cr", "Cr", "Cr", "Cr", "Cr", "Cr", "Cr", "Cr", "Cr", "Cr", "Cr", "Si", "Si", "Si", "Si", "Cr", "Cr", "Cr", "Cr", "Cr", "Cr", "Cr", "Cr", "Cr", "Cr", "Cr", "Cr"], "cartesian_positions_angstrom": [[0.653, 5.639, -13.406], [0.653, 1.285, -13.406], [3.659, 3.446, -13.369], [-2.498, 3.446, -13.369], [-3.245, 5.618, -12.509], [2.912, 5.618, -12.509], [-4.744, 3.467, -12.503], [1.414, 3.467, -12.503], [-0.903, 4.542, -11.916], [5.254, 4.542, -11.916], [-0.906, 6.732, -11.886], [-0.906, 2.378, -11.886], [1.352, 1.381, -10.951], [1.352, 5.734, -10.951], [2.938, 3.368, -10.716], [-3.219, 3.368, -10.716], [-2.323, 5.472, -10.25], [3.834, 5.472, -10.25], [0.424, 8.005, -10.167], [0.424, 3.651, -10.167], [1.59, 2.156, -8.497], [1.59, 6.51, -8.497], [3.063, 3.301, -8.464], [-3.094, 3.301, -8.464], [0.0, 7.557, -8.406], [0.001, 3.203, -8.406], [-1.591, 6.598, -8.361], [-1.59, 2.244, -8.361], [-3.083, 4.36, -6.96], [3.074, 4.36, -6.96], [1.541, 5.429, -6.939], [-4.616, 5.429, -6.939], [0.006, 0.006, -6.94], [0.006, 4.36, -6.939], [-1.538, 5.433, -6.894], [4.618, 5.433, -6.894], [1.541, 6.533, -5.4], [0.002, 3.269, -5.388], [-1.541, 6.537, -5.377], [-3.081, 3.268, -5.394], [-1.54, 2.183, -5.377], [3.077, 3.269, -5.394], [1.542, 2.179, -5.4], [0.001, 7.623, -5.388], [-3.079, 4.354, -3.848], [1.539, 5.442, -3.848], [0.0, 0.0, -3.848], [-1.539, 5.442, -3.848], [0.0, 4.354, -3.848], [-1.539, 1.088, -3.848], [3.079, 4.354, -3.848], [1.539, 1.088, -3.848], [-1.539, 6.531, -2.309], [-3.079, 3.265, -2.309], [1.539, 2.177, -2.309], [0.0, 7.619, -2.309], [1.539, 6.531, -2.309], [0.0, 3.265, -2.309], [-1.539, 2.177, -2.309], [3.079, 3.265, -2.309], [-6.157, 4.354, -0.77], [-1.539, 5.442, -0.77], [3.079, 4.354, -0.77], [1.539, 1.088, -0.77], [-3.079, 4.354, -0.77], [1.539, 5.442, -0.77], [0.0, 4.354, -0.77], [-1.539, 1.088, -0.77], [1.539, 2.177, 0.77], [0.0, 7.619, 0.77], [-1.539, 2.177, 0.77], [3.079, 3.265, 0.77], [-1.539, 6.531, 0.77], [-3.079, 3.265, 0.77], [1.539, 6.531, 0.77], [0.0, 3.265, 0.77], [3.079, 4.354, 2.309], [1.539, 1.088, 2.309], [0.0, 4.354, 2.309], [-1.539, 1.088, 2.309], [-6.157, 4.354, 2.309], [-1.539, 5.442, 2.309], [-3.079, 4.354, 2.309], [1.539, 5.442, 2.309], [-1.539, 2.177, 3.848], [3.079, 3.265, 3.848], [1.539, 6.531, 3.848], [0.0, 3.265, 3.848], [1.539, 2.177, 3.848], [0.0, 7.619, 3.848], [-1.539, 6.531, 3.848], [-3.079, 3.265, 3.848], [0.002, 4.355, 5.4], [-1.538, 1.091, 5.387], [-3.08, 4.36, 5.378], [1.537, 5.445, 5.394], [3.077, 4.36, 5.378], [-4.62, 5.444, 5.393], [0.002, 0.001, 5.4], [-1.538, 5.445, 5.387], [-3.077, 3.253, 6.893], [3.08, 3.253, 6.893], [-1.533, 6.535, 6.94], [-1.532, 2.181, 6.94], [0.002, 3.25, 6.938], [0.002, 7.604, 6.938], [1.535, 2.181, 6.96], [1.535, 6.535, 6.961], [-3.129, 4.417, 8.36], [3.028, 4.417, 8.36], [-1.538, 5.376, 8.406], [4.619, 5.376, 8.405], [1.524, 5.473, 8.463], [1.524, 1.119, 8.462], [0.052, 4.329, 8.499], [-6.105, 4.329, 8.499], [-1.116, 5.817, 10.17], [-1.116, 1.463, 10.17], [2.292, 3.289, 10.246], [-3.866, 3.289, 10.246], [1.398, 5.54, 10.725], [1.398, 1.186, 10.725], [-0.191, 7.903, 10.954], [-0.191, 3.549, 10.954], [3.705, 4.546, 11.888], [-2.452, 4.546, 11.888], [-2.448, 2.358, 11.918], [-2.448, 6.712, 11.918], [-0.13, 1.282, 12.507], [-0.13, 5.636, 12.507], [1.366, 3.434, 12.51], [-4.791, 3.434, 12.51], [2.113, 5.615, 13.372], [-4.044, 5.615, 13.372], [-0.892, 3.453, 13.408], [-0.892, 7.807, 13.408], [2.922, 3.443, 14.205], [-3.235, 3.443, 14.205], [-1.695, 1.27, 14.196], [-1.695, 5.624, 14.196], [0.618, 4.534, 14.99], [-5.539, 4.534, 14.99], [0.62, 2.359, 14.995], [0.62, 6.713, 14.995], [4.457, 3.446, 15.788], [-1.7, 3.446, 15.788], [2.924, 5.623, 15.782], [-3.233, 5.623, 15.782], [-0.924, 5.624, 16.591], [-0.924, 1.27, 16.591], [2.155, 3.447, 16.6], [-4.002, 3.447, 16.6], [-0.155, 3.445, 17.41], [-0.155, 7.799, 17.41], [1.38, 5.622, 17.404], [1.38, 1.268, 17.404], [-2.458, 4.535, 18.199], [3.699, 4.535, 18.199], [-2.459, 2.358, 18.203], [-2.459, 6.712, 18.203], [1.384, 3.447, 18.997], [-4.773, 3.447, 18.997], [-0.154, 5.62, 18.985], [-0.154, 1.267, 18.985]]}, "structure_relaxed_in_r2scan": {"lattice_angstrom": [[6.157, 4.354, 0.0], [-6.157, 4.354, 0.0], [1.524, -0.009, 33.239]], "species": ["Si", "Si", "Si", "Si", "Cr", "Cr", "Cr", "Cr", "Cr", "Cr", "Cr", "Cr", "Cr", "Cr", "Cr", "Cr", "Si", "Si", "Si", "Si", "Si", "Si", "C", "C", "C", "C", "Si", "Si", "Si", "Si", "C", "C", "Si", "Si", "C", "C", "Si", "C", "Si", "C", "Si", "C", "Si", "C", "Si", "C", "Si", "C", "Si", "C", "Si", "C", "Si", "C", "Si", "C", "Si", "C", "Si", "C", "Si", "C", "Si", "C", "Si", "C", "Si", "C", "Si", "C", "Si", "C", "Si", "C", "Si", "C", "Si", "C", "Si", "C", "Si", "C", "Si", "C", "Si", "C", "Si", "C", "Si", "C", "Si", "C", "Si", "C", "Si", "C", "Si", "C", "Si", "C", "C", "C", "Si", "Si", "C", "C", "Si", "Si", "Si", "Si", "C", "C", "C", "C", "Si", "Si", "Si", "Si", "Si", "Si", "Cr", "Cr", "Cr", "Cr", "Cr", "Cr", "Cr", "Cr", "Cr", "Cr", "Cr", "Cr", "Si", "Si", "Si", "Si", "Cr", "Cr", "Cr", "Cr", "Cr", "Cr", "Cr", "Cr", "Cr", "Cr", "Cr", "Cr", "Si", "Si", "Si", "Si", "Cr", "Cr", "Cr", "Cr", "Cr", "Cr", "Cr", "Cr", "Cr", "Cr", "Cr", "Cr"], "cartesian_positions_angstrom": [[0.687, 5.669, -13.413], [0.687, 1.315, -13.413], [3.701, 3.454, -13.368], [-2.456, 3.454, -13.368], [-3.212, 5.645, -12.511], [2.945, 5.645, -12.511], [-4.696, 3.504, -12.522], [1.461, 3.504, -12.522], [-0.877, 4.541, -11.925], [5.28, 4.541, -11.925], [-0.855, 6.762, -11.863], [-0.855, 2.408, -11.863], [1.329, 1.402, -10.956], [1.329, 5.756, -10.956], [2.877, 3.363, -10.67], [-3.28, 3.363, -10.67], [-2.291, 5.453, -10.266], [3.866, 5.453, -10.266], [0.42, 8.037, -10.154], [0.42, 3.684, -10.154], [1.588, 2.17, -8.483], [1.589, 6.524, -8.483], [3.068, 3.29, -8.433], [-3.09, 3.291, -8.433], [0.004, 7.558, -8.408], [0.002, 3.204, -8.409], [-1.582, 6.594, -8.369], [-1.583, 2.241, -8.368], [-3.083, 4.365, -6.94], [3.075, 4.365, -6.94], [1.544, 5.425, -6.939], [-4.615, 5.425, -6.94], [0.005, -0.0, -6.928], [0.006, 4.355, -6.93], [-1.536, 5.432, -6.898], [4.622, 5.432, -6.898], [1.543, 6.534, -5.398], [0.003, 3.269, -5.385], [-1.538, 6.537, -5.376], [-3.077, 3.266, -5.391], [-1.537, 2.183, -5.376], [3.079, 3.265, -5.391], [1.541, 2.18, -5.398], [0.004, 7.62, -5.384], [-3.079, 4.354, -3.848], [1.539, 5.442, -3.848], [0.0, 0.0, -3.848], [-1.539, 5.442, -3.848], [0.0, 4.354, -3.848], [-1.539, 1.088, -3.848], [3.079, 4.354, -3.848], [1.539, 1.088, -3.848], [-1.539, 6.531, -2.309], [-3.079, 3.265, -2.309], [1.539, 2.177, -2.309], [0.0, 7.619, -2.309], [1.539, 6.531, -2.309], [0.0, 3.265, -2.309], [-1.539, 2.177, -2.309], [3.079, 3.265, -2.309], [-6.157, 4.354, -0.77], [-1.539, 5.442, -0.77], [3.079, 4.354, -0.77], [1.539, 1.088, -0.77], [-3.079, 4.354, -0.77], [1.539, 5.442, -0.77], [0.0, 4.354, -0.77], [-1.539, 1.088, -0.77], [1.539, 2.177, 0.77], [0.0, 7.619, 0.77], [-1.539, 2.177, 0.77], [3.079, 3.265, 0.77], [-1.539, 6.531, 0.77], [-3.079, 3.265, 0.77], [1.539, 6.531, 0.77], [0.0, 3.265, 0.77], [3.079, 4.354, 2.309], [1.539, 1.088, 2.309], [0.0, 4.354, 2.309], [-1.539, 1.088, 2.309], [-6.157, 4.354, 2.309], [-1.539, 5.442, 2.309], [-3.079, 4.354, 2.309], [1.539, 5.442, 2.309], [-1.539, 2.177, 3.848], [3.079, 3.265, 3.848], [1.539, 6.531, 3.848], [0.0, 3.265, 3.848], [1.539, 2.177, 3.848], [0.0, 7.619, 3.848], [-1.539, 6.531, 3.848], [-3.079, 3.265, 3.848], [0.002, 4.358, 5.398], [-1.538, 1.092, 5.386], [-3.077, 4.361, 5.376], [1.54, 5.444, 5.393], [3.079, 4.361, 5.376], [-4.617, 5.443, 5.393], [0.001, 0.005, 5.398], [-1.536, 5.446, 5.386], [-3.077, 3.257, 6.898], [3.081, 3.257, 6.898], [-1.536, 6.532, 6.93], [-1.535, 2.179, 6.931], [0.003, 3.251, 6.942], [0.002, 7.605, 6.942], [1.534, 2.189, 6.941], [1.534, 6.544, 6.942], [-3.124, 4.416, 8.371], [3.032, 4.417, 8.371], [-1.538, 5.382, 8.41], [4.618, 5.381, 8.41], [1.527, 5.47, 8.436], [1.528, 1.116, 8.436], [0.048, 4.349, 8.486], [-6.109, 4.35, 8.486], [-1.127, 5.857, 10.158], [-1.127, 1.503, 10.158], [2.316, 3.27, 10.263], [-3.841, 3.27, 10.263], [1.33, 5.534, 10.674], [1.33, 1.181, 10.674], [-0.218, 7.929, 10.958], [-0.218, 3.575, 10.958], [3.751, 4.579, 11.862], [-2.406, 4.579, 11.862], [-2.429, 2.358, 11.925], [-2.429, 6.712, 11.925], [-0.091, 1.321, 12.524], [-0.091, 5.675, 12.524], [1.394, 3.461, 12.511], [-4.763, 3.461, 12.511], [2.15, 5.624, 13.367], [-4.008, 5.624, 13.367], [-0.865, 3.485, 13.413], [-0.865, 7.839, 13.413], [2.949, 3.46, 14.212], [-3.208, 3.46, 14.212], [-1.648, 1.297, 14.21], [-1.648, 5.65, 14.21], [0.654, 4.561, 14.998], [-5.503, 4.561, 14.998], [0.656, 2.377, 15.01], [0.656, 6.73, 15.01], [4.488, 3.468, 15.792], [-1.669, 3.468, 15.792], [2.954, 5.647, 15.787], [-3.203, 5.647, 15.787], [-0.894, 5.646, 16.616], [-0.894, 1.292, 16.616], [2.185, 3.469, 16.622], [-3.972, 3.469, 16.622], [-0.125, 3.47, 17.452], [-0.125, 7.823, 17.452], [1.409, 5.645, 17.447], [1.409, 1.291, 17.447], [-2.424, 4.553, 18.228], [3.733, 4.553, 18.228], [-2.426, 2.383, 18.24], [-2.426, 6.737, 18.24], [1.429, 3.472, 19.028], [-4.728, 3.472, 19.028], [-0.132, 5.636, 19.027], [-0.132, 1.282, 19.027]]}}], "notes_on_the_results": {"notes": ["the search could add or remove atoms at the chemical potentials given, as if from a reservoir, and the interface energy includes what that gained; had the two crystals been their only source, with pure elements left over, the same cells would give 3.20 J/m², or less if those elements reacted in turn"]}, "run_times": ["structure search with the learned potential PET-MAD (164 atoms): 1,025 s on 16 vCPUs (AMD EPYC).", "r²SCAN relaxation in our DFT code (164 atoms): 198 s on 16 vCPUs (Intel Xeon).", "r²SCAN single point in our DFT code (164 atoms): 961 s on 16 vCPUs (Intel Xeon)."]}